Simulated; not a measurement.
{"material": "amorphous SiO₂/largely crystalline HfO₂ with an oxide layer of 50% Al and 50% Eu", "family": "dipole layers between amorphous silica and largely crystalline hafnia", "design": {"dopant": "Eu", "codopant": "Al", "share": 50}, "added_cations_1e14_per_cm2": {"Al": 3.63, "Eu": 3.63}, "method": "Learned potentials made this structure. NEP89 quenched the two films, and PET-MAD relaxed them, and then, with every mass set to 25 u, melted the middle of the stack at 5000 K, held it at 3200 K for 4.5 ps, cooled it to 1400 K in 9 ps and then to 100 K, and relaxed it. r²SCAN in VASP at 420 eV (PAW, Γ point, dipole correction) then relaxed it for up to 12 steps, towards 0.12 eV/Å. Atoms tagged 0 stayed where the potentials put them, and those tagged 2 moved as one body. A threshold shift is the vacuum step of a blank, which is the same stack with a layer of HfO₂, less this stack's. The learned potential is poor for open 4f shells, so it melted Y in place of Eu, and only the DFT relaxation tells the two apart. There Eu is trivalent, with its 4f electrons held in the core, so their levels are left out of the gap. Our DFT code has no PAW file of Eu, Gd or Yb with 4f in the core, so VASP calculated these cells. The undoped ones are our DFT code's.", "check_against_measurements": "This method missed its check: for six elements, differences between mean shifts were 0.32 V off, where 0.25 was allowed and predicting no change gives 0.44. That supports a large change's direction, and not its size. The other quantities are unchecked. Measured with Al alone, in other stacks: +40 mV for each 10¹⁴/cm² (Suarez-Segovia et al., IEEE Electron Device Letters), and +0.12 V for 0.56 nm of its oxide (Zheng et al., IEEE Transactions on Electron Devices, 2022). No measured shift was compared for Eu.", "limits": "There is no silicon channel, gate metal or fixed charge, and the layer was put at the interface by hand. The potentials have no explicit long-range electrostatics. PET-MAD's energies favour large dipoles more than r²SCAN's do, so it probably exaggerates differences between layers. The slab's free faces can set its gap. The melt's height is fixed by an assumed volume for each oxide, which the added thickness mostly repeats.", "note": "This is one small glass. Its step scatters from glass to glass by 0.6 to 1.2 V, depending on the layer, so only the mean of many is a prediction. A state's shares are of its weight inside VASP's PAW spheres, and another division would give other shares.", "zero_of_the_shifts": "The blank only adds HfO₂ to HfO₂, which should shift nothing, yet its vacuum step lies 0.26 ± 0.05 V from that of the stack with no layer, for an unknown cause. So the zero of these shifts is unsure by about that much, and those from the blank were mostly more negative than the measured ones. This layer's mean shift is negative from the blank and positive from the stack with no layer, so the calculation doesn't show which way it moves a threshold.", "threshold_shift_of_all_cells_V": {"mean": -0.202, "standard_error": 0.072, "cells": 128, "mean_from_the_stack_with_no_layer": 0.062}, "r2SCAN": {"vacuum_step_hafnia_less_silica_eV": -0.611, "slab_gap_eV": 4.505, "highest_filled_state_shares": {"Si": 0.0, "O": 0.94, "Hf": 0.05, "Al": 0.0, "Eu": 0.0}, "lowest_empty_state_shares": {"Si": 0.12, "O": 0.35, "Hf": 0.33, "Al": 0.03, "Eu": 0.17}, "threshold_shift_V": -0.869, "largest_force_left_eV_per_angstrom": 0.096, "dopants": {"Al": {"effective_coordination_number": 3.9, "oxygen_bond_angstrom": 1.765, "share_of_its_oxygens_on_Si": 0.64, "share_of_its_oxygens_on_Hf": 0.29}, "Eu": {"effective_coordination_number": 5.3, "oxygen_bond_angstrom": 2.299, "share_of_its_oxygens_on_Si": 0.26, "share_of_its_oxygens_on_Hf": 0.68}}, "Si_O_Si_bridges": 41, "oxygens_on_one_Si": 14, "O_O_bonds": 0}, "structure_from_the_learned_potentials": {"cell_angstrom": [10.5, 10.5, 29.0], "elements": "Si O Si O O O O O O Si O O Si O O O Si O O O Si O O O Si O O O O O Si O Si Si Si Si Si Si O O O O O Si Si O O O Si O O Si O Si Si O O Si O Si O O O O Si O O O O O Si O O Hf O O O O O O O O Hf Hf O Hf O O Hf O O O O O O O O O Hf Hf Hf Hf Hf Hf Hf O Hf O O O O O Hf Hf Hf Hf O O O Hf O O O Hf O O O Hf O O O O O Hf Hf O O O O Hf O Hf O O O O Al O Eu Eu O O O O O O Al O Al Eu Al O O Eu", "tags": "00101001100001000111111100000101000011100011011011010110011001000110111021122122111211212121211222121211122111121121221122221122221212211212122111111111111111111111", "positions_angstrom": [[4.132, 8.754, 5.991], [2.688, 8.373, 5.29], [9.399, 3.098, 16.817], [7.721, 10.191, 6.353], [9.98, 3.217, 15.326], [3.812, 10.216, 6.599], [1.936, 1.716, 6.11], [6.256, 3.121, 11.095], [2.421, 10.404, 13.079], [5.612, 3.394, 6.703], [0.353, 2.418, 8.2], [10.269, 0.332, 6.706], [8.254, 7.881, 8.527], [0.042, 4.769, 11.668], [8.756, 3.938, 7.962], [3.432, 5.638, 8.41], [9.342, 2.672, 8.793], [3.984, 5.799, 14.422], [6.016, 6.774, 11.378], [6.073, 1.063, 9.513], [4.867, 7.919, 10.91], [9.145, 3.106, 10.314], [8.053, 5.384, 11.863], [1.486, 6.2, 10.049], [0.407, 1.832, 6.661], [3.043, 1.366, 8.379], [9.001, 9.326, 8.51], [4.945, 4.82, 6.28], [0.233, 7.231, 5.611], [10.235, 10.188, 12.295], [9.237, 6.753, 6.05], [3.704, 7.684, 9.822], [8.638, 3.799, 6.335], [2.546, 6.866, 9.035], [3.883, 5.871, 6.855], [1.753, 7.31, 6.137], [1.503, 4.856, 10.987], [6.244, 0.059, 10.766], [1.71, 1.038, 10.816], [9.83, 2.774, 5.834], [2.514, 5.866, 5.959], [5.71, 3.415, 8.308], [2.1, 3.998, 14.647], [3.155, 4.623, 13.639], [7.04, 8.724, 6.134], [5.84, 9.075, 10.298], [0.234, 3.076, 17.772], [8.46, 1.379, 8.315], [5.558, 2.605, 9.724], [8.714, 3.088, 12.825], [4.424, 7.41, 6.88], [8.666, 9.705, 12.479], [5.634, 8.903, 5.329], [7.686, 6.898, 11.363], [9.101, 4.057, 11.642], [9.16, 6.843, 7.672], [8.917, 5.226, 5.622], [2.536, 2.077, 9.84], [8.093, 7.084, 9.86], [3.354, 1.25, 6.811], [6.888, 8.104, 7.655], [8.418, 8.085, 12.171], [7.098, 3.296, 6.038], [4.581, 2.198, 6.299], [8.854, 0.055, 7.465], [0.819, 1.895, 13.265], [4.038, 2.478, 10.371], [1.863, 7.658, 7.756], [5.092, 0.544, 11.897], [7.738, 0.029, 11.386], [1.144, 0.621, 12.359], [8.114, 7.74, 5.387], [9.264, 1.629, 23.656], [6.832, 1.561, 18.278], [5.485, 1.63, 19.899], [6.455, 1.627, 23.706], [9.265, 5.132, 23.654], [8.21, 6.878, 18.132], [1.525, 3.378, 21.895], [4.02, 8.628, 23.657], [4.919, 9.817, 14.436], [2.97, 5.162, 20.023], [1.722, 8.622, 18.183], [0.059, 10.376, 23.283], [0.432, 10.341, 17.986], [4.345, 3.378, 19.592], [4.015, 1.634, 23.652], [5.681, 6.703, 17.842], [7.892, 1.629, 22.183], [2.928, 8.568, 19.937], [4.056, 6.877, 21.697], [4.156, 8.329, 12.252], [9.271, 8.63, 23.657], [4.388, 3.655, 13.14], [8.153, 1.822, 19.88], [4.012, 5.132, 23.658], [6.454, 5.127, 23.708], [4.05, 3.385, 21.697], [7.84, 2.634, 14.509], [5.309, 6.878, 23.283], [7.014, 8.521, 18.229], [2.644, 5.13, 22.181], [9.596, 3.429, 19.689], [9.674, 6.939, 19.561], [6.922, 5.191, 18.451], [6.775, 3.379, 21.894], [0.062, 6.878, 23.279], [0.201, 5.097, 19.746], [8.223, 8.588, 20.059], [5.466, 5.159, 19.868], [1.886, 1.566, 16.103], [9.301, 3.377, 21.7], [4.296, 6.861, 19.554], [1.64, 1.574, 18.329], [7.892, 5.129, 22.183], [4.319, 10.47, 19.588], [9.304, 10.377, 21.699], [1.206, 5.129, 23.704], [2.831, 8.78, 16.302], [9.585, 10.331, 19.554], [1.205, 1.627, 23.71], [6.461, 8.63, 23.709], [6.778, 10.378, 21.891], [5.305, 3.379, 23.281], [6.214, 1.884, 13.844], [0.2, 1.653, 19.83], [6.78, 6.88, 21.896], [5.312, 10.377, 23.281], [1.528, 10.379, 21.895], [4.055, 10.375, 21.7], [6.242, 7.364, 14.293], [9.305, 6.88, 21.697], [0.243, 8.651, 19.817], [2.648, 8.63, 22.183], [2.641, 1.629, 22.184], [2.922, 1.618, 20.068], [2.965, 3.246, 18.122], [1.531, 6.88, 21.889], [5.952, 3.416, 18.061], [0.055, 3.377, 23.283], [6.374, 8.833, 16.382], [7.897, 8.629, 22.184], [1.212, 8.627, 23.706], [0.512, 7.0, 17.935], [3.137, 6.81, 17.909], [5.443, 8.707, 19.493], [5.323, 2.346, 12.429], [1.808, 3.541, 10.066], [4.483, 7.377, 15.969], [6.039, 5.442, 13.51], [8.019, 10.31, 18.213], [8.623, 4.116, 17.815], [2.532, 5.124, 12.207], [7.979, 9.888, 13.939], [5.312, 0.44, 17.681], [8.138, 5.056, 20.088], [1.129, 2.57, 14.838], [2.913, 10.482, 18.163], [4.058, 9.895, 12.911], [3.658, 0.236, 16.064], [6.577, 9.053, 14.656], [7.156, 4.352, 14.942], [8.202, 1.993, 16.575], [1.731, 5.127, 18.183]]}, "structure_after_r2SCAN": {"cell_angstrom": [10.5, 10.5, 29.0], "elements": "Si O Si O O O O O O Si O O Si O O O Si O O O Si O O O Si O O O O O Si O Si Si Si Si Si Si O O O O O Si Si O O O Si O O Si O Si Si O O Si O Si O O O O Si O O O O O Si O O Hf O O O O O O O O Hf Hf O Hf O O Hf O O O O O O O O O Hf Hf Hf Hf Hf Hf Hf O Hf O O O O O Hf Hf Hf Hf O O O Hf O O O Hf O O O Hf O O O O O Hf Hf O O O O Hf O Hf O O O O Al O Eu Eu O O O O O O Al O Al Eu Al O O Eu", "tags": "00101001100001000111111100000101000011100011011011010110011001000110111021122122111211212121211222121211122111121121221122221122221212211212122111111111111111111111", "positions_angstrom": [[4.132, 8.754, 5.991], [2.688, 8.373, 5.29], [9.52, 3.248, 16.774], [7.721, 10.191, 6.353], [10.056, 3.255, 15.26], [3.812, 10.216, 6.599], [1.936, 1.716, 6.11], [6.262, 3.135, 11.122], [2.49, 10.423, 13.011], [5.612, 3.394, 6.703], [0.353, 2.418, 8.2], [10.269, 0.332, 6.706], [8.254, 7.881, 8.527], [0.093, 4.743, 11.7], [8.756, 3.938, 7.962], [3.432, 5.638, 8.41], [9.342, 2.672, 8.793], [4.053, 5.852, 14.373], [6.061, 6.797, 11.35], [6.086, 1.09, 9.509], [4.897, 7.922, 10.883], [9.166, 3.116, 10.314], [8.115, 5.408, 11.843], [1.478, 6.208, 10.041], [0.407, 1.832, 6.661], [3.043, 1.366, 8.379], [9.001, 9.326, 8.51], [4.945, 4.82, 6.28], [0.233, 7.231, 5.611], [10.301, 10.221, 12.224], [9.237, 6.753, 6.05], [3.725, 7.677, 9.802], [8.638, 3.799, 6.335], [2.546, 6.866, 9.035], [3.883, 5.871, 6.855], [1.753, 7.31, 6.137], [1.534, 4.868, 10.985], [6.276, 0.078, 10.75], [1.729, 1.06, 10.778], [9.83, 2.774, 5.834], [2.514, 5.866, 5.959], [5.71, 3.415, 8.308], [2.107, 4.113, 14.611], [3.204, 4.675, 13.613], [7.04, 8.724, 6.134], [5.855, 9.097, 10.28], [0.367, 3.219, 17.707], [8.46, 1.379, 8.315], [5.567, 2.629, 9.739], [8.706, 3.101, 12.826], [4.424, 7.41, 6.88], [8.741, 9.747, 12.414], [5.634, 8.903, 5.329], [7.73, 6.925, 11.359], [9.138, 4.061, 11.649], [9.16, 6.843, 7.672], [8.917, 5.226, 5.622], [2.554, 2.102, 9.823], [8.118, 7.082, 9.85], [3.354, 1.25, 6.811], [6.888, 8.104, 7.655], [8.48, 8.126, 12.13], [7.098, 3.296, 6.038], [4.581, 2.198, 6.299], [8.854, 0.055, 7.465], [0.906, 1.921, 13.24], [4.048, 2.499, 10.35], [1.863, 7.658, 7.756], [5.163, 0.56, 11.917], [7.788, 0.041, 11.321], [1.206, 0.647, 12.322], [8.114, 7.74, 5.387], [9.479, 1.835, 23.589], [7.0, 1.734, 18.312], [5.658, 1.808, 19.88], [6.67, 1.832, 23.64], [9.48, 5.337, 23.587], [8.36, 7.069, 18.107], [1.74, 3.584, 21.828], [4.235, 8.833, 23.59], [5.016, 9.762, 14.393], [3.16, 5.351, 19.94], [1.887, 8.834, 18.152], [0.274, 10.582, 23.216], [0.609, 10.54, 17.961], [4.528, 3.566, 19.541], [4.23, 1.84, 23.585], [5.835, 6.88, 17.814], [8.107, 1.834, 22.117], [3.117, 8.774, 19.896], [4.271, 7.083, 21.631], [4.175, 8.33, 12.22], [9.486, 8.835, 23.59], [4.386, 3.619, 13.166], [8.347, 2.028, 19.85], [4.227, 5.337, 23.591], [6.669, 5.333, 23.641], [4.265, 3.59, 21.631], [7.923, 2.621, 14.546], [5.524, 7.084, 23.216], [7.176, 8.714, 18.194], [2.859, 5.335, 22.115], [9.774, 3.632, 19.637], [9.849, 7.149, 19.501], [7.09, 5.381, 18.42], [6.99, 3.584, 21.827], [0.277, 7.084, 23.212], [0.366, 5.296, 19.649], [8.42, 8.777, 20.001], [5.647, 5.353, 19.828], [2.014, 1.716, 16.064], [9.516, 3.583, 21.633], [4.472, 7.047, 19.509], [1.814, 1.758, 18.293], [8.107, 5.334, 22.116], [4.494, 10.648, 19.551], [9.519, 10.582, 21.632], [1.42, 5.334, 23.638], [2.94, 9.002, 16.266], [9.777, 10.528, 19.514], [1.42, 1.833, 23.644], [6.676, 8.835, 23.642], [6.993, 10.583, 21.824], [5.52, 3.584, 23.214], [6.243, 1.914, 13.933], [0.387, 1.86, 19.782], [6.995, 7.085, 21.83], [5.527, 10.582, 23.215], [1.743, 10.584, 21.828], [4.27, 10.581, 21.633], [6.422, 7.408, 14.235], [9.52, 7.085, 21.63], [0.428, 8.856, 19.78], [2.862, 8.835, 22.116], [2.856, 1.834, 22.117], [3.111, 1.819, 20.014], [3.168, 3.396, 18.053], [1.746, 7.086, 21.822], [6.133, 3.589, 18.06], [0.27, 3.583, 23.216], [6.567, 8.978, 16.33], [8.112, 8.834, 22.118], [1.427, 8.832, 23.639], [0.652, 7.247, 17.878], [3.288, 7.052, 17.872], [5.618, 8.888, 19.456], [5.386, 2.347, 12.483], [1.827, 3.565, 10.046], [4.577, 7.539, 15.913], [6.14, 5.426, 13.515], [8.182, 10.497, 18.217], [8.781, 4.316, 17.741], [2.609, 5.154, 12.159], [8.082, 9.979, 13.878], [5.522, 0.578, 17.683], [8.327, 5.246, 20.029], [1.203, 2.644, 14.797], [3.086, 10.675, 18.135], [4.113, 9.884, 12.9], [3.885, 0.465, 16.031], [6.724, 9.102, 14.606], [7.275, 4.338, 14.99], [8.32, 2.126, 16.602], [1.887, 5.311, 18.042]]}, "run_times": ["melt and quench of 2 cells with the learned potential PET-MAD, 64 runs (164 atoms): 2,429 to 6,359 s each on 4 vCPUs (AMD EPYC, Intel Xeon).", "r²SCAN relaxation in VASP, 128 runs (164 atoms): 1,006 to 4,947 s each on 16 vCPUs (AMD EPYC, Intel Xeon).", "HSE06 single point in VASP, 4 runs (164 atoms): 1,212 to 1,855 s each on 16 vCPUs (AMD EPYC)."]}